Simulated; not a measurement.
{"formula": "Mg2CdTe3", "space_group": "Cc", "property": "point defect", "of": {"defect": "Te vacancy", "site": ["Te", "4a", 0.3733, 0.0853, 0.122]}, "method": {"name": "r²SCAN+rVV10 supercell at one k-point, searched from several starting structures in PBEsol, corrected for its size, and set against HSE06's band edges", "program": "VASP 6.6.1, with our DFT code for the band edges and the permittivity, and pydefect 0.10.1 for the correction", "known_error": "Seven anion vacancies' levels were 0.6 eV from measured ones on average; formation energies were 0.5 eV off for Schottky and Frenkel pairs, nearly all in halides, and a like calculation of neutral oxygen vacancies was 0.8 eV off."}, "notes": ["Charges from +2 to −2 were calculated, in a supercell of 48 atoms whose images lie 12.1 Å apart. There, at one mean-value k-point, away from Γ, VASP relaxed 17 defect structures with PBEsol, and then, with r²SCAN+rVV10, the best at each charge that the defect held. A relaxation stops, often at its first step in the second functional, once it is predicted to gain under 4 meV more in the first or 8 meV in the second, and that gain is counted. One that runs out of steps may have up to 50 meV left. The size correction (after Kumagai and Oba) uses a static permittivity of 8.1 to 8.2 by axis. Of three sites it is on the one that is lowest at a charge of +2, by 0.16 and 0.16 eV in PBEsol. Its other charges were started only there, and on another site its levels may differ.", "The remaining notes are on the crystal's structure and ground state.", "The gap in r²SCAN+rVV10 is typically 20 to 30% too narrow, by our tests.", "With spin–orbit coupling a gap in r²SCAN+rVV10 is usually too narrow, so it needn't be nearer the real one than the gap without."], "caution": "Some of these results are doubtful; see the notes after them.", "values": {"host_band_gap_eV": 2.71, "stable_charges": [2, 0, -2], "further_charges_may_be_stable": true, "transition_levels": [{"charges": "+2/0", "above_valence_band_eV": 1.18, "below_conduction_band_eV": 1.53}, {"charges": "0/-2", "above_valence_band_eV": 2.28, "below_conduction_band_eV": 0.43}], "formation_energy_with_fermi_level_at_valence_band_top_eV": {"+2": -0.16, "+1": 1.47, "0": 2.19, "-1": 4.47, "-2": 6.75}, "formation_energy_with_fermi_level_in_mid_gap_eV": 2.19, "growth_for_these_energies": {"favours_the_defect": "most", "chemical_potentials_from_elements_at_0_K_eV": {"Te": -1.03}, "in_equilibrium_with": ["elemental Cd", "solid MgTe from the Materials Project"]}, "opposite_growth": {"chemical_potentials_from_elements_at_0_K_eV": {"Te": -0.09}, "in_equilibrium_with": ["solid CdTe from the Materials Project", "solid MgTe₂ from the Materials Project"], "adds_to_formation_energy_eV": 0.95}, "capture_of_a_carrier": {"charge_before": 1, "captures": "hole", "zero_phonon_line_eV": 1.63, "relaxation_energy_eV": 1.25, "mean_phonon_energy_meV": 9, "huang_rhys_factor": 131.8, "classical_barrier_to_nonradiative_capture_eV": 0.03, "emission_peak_if_radiative_eV": null, "emission_width_at_300_K_eV": null}}, "structure": {"cell": {"a": 7.914, "b": 13.713, "c": 7.921, "beta": 109.45}, "sites": [["Mg", "4a", 0, 0.0831, 0], ["Mg", "4a", 0.0017, 0.2495, 0.5001], ["Cd", "4a", 0.0016, 0.4161, 1.0007], ["Te", "4a", 0.3733, 0.0853, 0.122], ["Te", "4a", 0.3748, 0.2524, 0.6272], ["Te", "4a", 0.3806, 0.4166, 0.1272]], "relaxed_in": "r²SCAN+rVV10", "starting_structure": "a calculated one from the Alexandria database"}, "ground_state": {"method": "r²SCAN+rVV10", "program": "our DFT code", "energy_above_hull_meV_per_atom": 2, "magnetic_order": "none"}, "notes_on_the_results": {"notes": ["Aligned by the mean electrostatic potential, HSE06's valence-band top lies 0.26 eV below r²SCAN+rVV10's, and its conduction-band bottom 0.06 eV above r²SCAN+rVV10's, whose gap is 2.39 eV with the supercell's settings. These values leave out spin–orbit coupling, which narrows the ground state's gap by 0.26 eV. Unless it is said below, a deep level stays put while those edges move, so its depth changes by that edge's shift.", "The level (+2/0) takes more than one electron at once (negative U), and there the charge +1 lies 0.45 eV higher. The level (0/−2) takes more than one electron at once, but there the charge −1 lies 0.00 eV higher, so near that a negative U isn't shown.", "At a charge of +2, its 2 nearest Mg (at first 2.78 Å away) move about 0.75 Å outwards, and its 2 nearest Cd (at first 2.83 Å away) move about 0.75 Å outwards. At a charge of 0, its 2 nearest Mg (at first 2.78 Å away) move by 0.1 to 0.5 Å outwards, and its 2 nearest Cd (at first 2.83 Å away) move about 0.85 Å inwards. At a charge of −2, one Cd atom nearby moves 1.4 Å towards the site, and then has 1 Mg at 2.82 Å, 2 Te at 3.10 Å and 1 Cd at 3.47 Å, while one other Cd atom moves 1.2 Å towards the site.", "These energies put the crystal 2 meV per atom above its competing phases of other formulas, which is within the functional's error, so it is taken as level with them, which narrows the chemical potentials' range or fixes them.", "At a charge of +1 the defect can capture a hole from the valence-band top, which frees 1.63 eV. The atoms then move, by 16.6 amu^½ Å in mass-weighted distance, and give 1.25 eV to phonons, so the emission peaks at 0.38 eV. Of that relaxation, 0.12 eV is the correction for the cell's size, mostly for the ions' polarisation beyond it. The motion and its forces are only those within the cell. By the forces that set off that motion, the phonons' mean energy is 9 meV, and so the Huang–Rhys factor is 132. That makes the band 0.26 eV wide at half its height in the cold, and 0.60 eV at 300 K. The two states' parabolas cross 0.03 eV up, which is the classical barrier to capture without light. Any error in HSE06's gap passes into these energies. This capture is at the level (+2/+1), 1.63 eV above the valence-band top and 1.08 eV below the conduction-band bottom. That isn't among the levels above, since the state at a charge of +1 misses being stable by 0.45 eV where it comes nearest. In that state, with one unpaired electron and 56% of the atoms' spin on two Cd and one Te, its 2 nearest Mg (at first 2.78 Å away) move about 0.55 Å outwards, and its 2 nearest Cd (at first 2.83 Å away) move about 0.2 Å inwards. Stiff modes rule the phonons' mean energy, so the Huang–Rhys factor is a lower bound. By these energies so much of what the capture frees goes to phonons that it would hardly give light, so its peak and width are only for information. In our tests in GaN, this method's emission peaks were 0.15 to 0.9 eV too low.", "With the Fermi level less than 0.08 eV above the valence-band top its energy is below zero, so it would form until it had pushed the Fermi level back.", "Only the nearest neighbours are listed, so longer bonds may be left out. HSE06 often makes so wide a gap too narrow, by a few tenths of an eV or, in the widest, by over 2 eV, so levels may lie further from one edge or both than is given, and one just inside the true gap may be missed. The edges' error also passes into the formation energies of charged states, and of those with a shallow or localised carrier."]}, "run_times": {"this_property": ["Our DFT code, r²SCAN single point, 2 runs (12 atoms): 36 s (3×3×3 k-mesh) and 56 s (96 k-points) on 4 vCPUs (Intel Xeon Platinum 8488C).", "Our DFT code, r²SCAN single point with band energies, 3 runs (12 atoms): from 12 s (3×3×3 k-mesh, bands at 5 k-points) to 37 s (3×3×3 k-mesh, bands at 80 k-points) on 4 vCPUs (AMD EPYC), summing to 81 s.", "Our DFT code, HSE06 single point with band energies (12 atoms, 3×3×3 k-mesh, bands at 1 k-point): 86 s on 16 vCPUs (AMD EPYC).", "Our DFT code, r²SCAN DFPT Γ-point phonons, permittivity and Born charges with their ground state (12 atoms, 36 k-points, further k-points of its own for the field's response): 77 s on 16 vCPUs (AMD EPYC).", "pydefect, finite-size charge corrections, 19 runs: 2 to 3 s each on 4 vCPUs, summing to 45 s.", "Its runs, timed or not, include those on the perfect crystal, and any on an element, but not those behind its hull of competing phases."]}}